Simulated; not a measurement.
{"series": "AlN with 4 In on cation sites, in a cell of 48 formula units, stress-free", "what_changes": "the dopants' arrangement", "about": "These values are gathered from the members' own records, and the series may have further members that aren't given here. A pair of members is compared in the methods that have both. The methods disagree on it if two put it in opposite orders, each by more than any stated margin, and it's otherwise too close to tell if one is within that margin. Signs are counted likewise. A percentage is null where the mean size is within the margin. Agreement between methods doesn't show that they're right.", "quantities": [{"quantity": "the rock salt phase's energy over the wurtzite phase's, in meV per formula unit", "methods_and_checks": ["DFT, from structures that the learned potential PET-MAD proposed. Each semilocal functional has its own relaxations, and any other method is a single point on those of r²SCAN+rVV10. Rock salt's cations are always quasi-random. The nearest checks against measurements follow, for r²SCAN+rVV10. The dopant's share past which rock salt is lower than wurtzite, against where it first appears in films: 33% off on 4 values (mark 25%). This missed our marks. It's 49% against 35 to 40% in AlScN, 37% against 58% in ZnMgO, and 19% against 30% in AlCrN."], "members": [{"member": "in quasi-random arrangement 1", "r²SCAN+rVV10": 396.5, "r²SCAN": 439.3, "PBEsol": 309.5, "LDA": 300.9, "HSE06": 395.3}, {"member": "in quasi-random arrangement 2", "r²SCAN+rVV10": 393.5, "r²SCAN": 436.3, "PBEsol": 306.9, "LDA": 298.3, "HSE06": 392.4}, {"member": "in quasi-random arrangement 3", "r²SCAN+rVV10": 396.5, "r²SCAN": 439.3, "PBEsol": 309.7, "LDA": 301.2, "HSE06": 395.3}, {"member": "in quasi-random arrangement 4", "r²SCAN+rVV10": 394.9, "r²SCAN": 437.7, "PBEsol": 308.1, "LDA": 299.6, "HSE06": 393.8}, {"member": "filling adjacent basal planes in turn", "r²SCAN+rVV10": 383.1, "r²SCAN": 425.9, "PBEsol": 297.5, "LDA": 288.7, "HSE06": 382.0}, {"member": "confined to every second basal plane", "r²SCAN+rVV10": 396.9, "r²SCAN": 439.7, "PBEsol": 309.5, "LDA": 301.0, "HSE06": 395.5}, {"member": "filling whole columns along c", "r²SCAN+rVV10": 406.5, "r²SCAN": 449.2, "PBEsol": 317.9, "LDA": 309.4, "HSE06": 404.7}], "agreement": {"margin": 2.0, "all methods": {"on_each_member's_sign": {"agree": 7, "disagree": 0}, "on_each_pair's_order": {"agree": 14, "disagree": 0, "too_close_to_tell": 7}}, "r²SCAN against r²SCAN+rVV10": {"on_each_member's_sign": {"agree": 7, "disagree": 0}, "on_each_pair's_order": {"agree": 14, "disagree": 0, "too_close_to_tell": 7}, "mean_difference": 42.8, "mean_absolute_difference_as_percent_of_the_mean_size": 10.8, "mean_absolute_difference_in_changes_between_members_as_percent_of_their_mean_size": 0.4}, "PBEsol against r²SCAN+rVV10": {"on_each_member's_sign": {"agree": 7, "disagree": 0}, "on_each_pair's_order": {"agree": 14, "disagree": 0, "too_close_to_tell": 7}, "mean_difference": -87.0, "mean_absolute_difference_as_percent_of_the_mean_size": 22.0, "mean_absolute_difference_in_changes_between_members_as_percent_of_their_mean_size": 13.7}, "LDA against r²SCAN+rVV10": {"on_each_member's_sign": {"agree": 7, "disagree": 0}, "on_each_pair's_order": {"agree": 14, "disagree": 0, "too_close_to_tell": 7}, "mean_difference": -95.5, "mean_absolute_difference_as_percent_of_the_mean_size": 24.2, "mean_absolute_difference_in_changes_between_members_as_percent_of_their_mean_size": 12.5}, "HSE06 against r²SCAN+rVV10": {"on_each_member's_sign": {"agree": 7, "disagree": 0}, "on_each_pair's_order": {"agree": 14, "disagree": 0, "too_close_to_tell": 7}, "mean_difference": -1.27, "mean_absolute_difference_as_percent_of_the_mean_size": 0.3, "mean_absolute_difference_in_changes_between_members_as_percent_of_their_mean_size": 3.6}}}, {"quantity": "the wurtzite phase's gap, in eV", "methods_and_checks": ["DFT, from structures that the learned potential PET-MAD proposed. Each semilocal functional has its own relaxations, and any other method is a single point on those of r²SCAN+rVV10. The gap counts a defect's level. The nearest checks against measurements follow. The HSE06 gap, against AlScN, AlBN, AlYN and ZnMgO films: 12% off on 13 values (mark 10%); the changes are 39% off; 7 of 8 go the right way. This missed our marks."], "members": [{"member": "in quasi-random arrangement 1", "r²SCAN+rVV10": 4.01, "r²SCAN": 4.02, "PBEsol": 3.36, "LDA": 3.6, "HSE06": 4.79}, {"member": "in quasi-random arrangement 2", "r²SCAN+rVV10": 4.02, "r²SCAN": 4.03, "PBEsol": 3.37, "LDA": 3.61, "HSE06": 4.8}, {"member": "in quasi-random arrangement 3", "r²SCAN+rVV10": 4.01, "r²SCAN": 4.02, "PBEsol": 3.36, "LDA": 3.6, "HSE06": 4.79}, {"member": "in quasi-random arrangement 4", "r²SCAN+rVV10": 4.02, "r²SCAN": 4.03, "PBEsol": 3.37, "LDA": 3.61, "HSE06": 4.8}, {"member": "filling adjacent basal planes in turn", "r²SCAN+rVV10": 3.72, "r²SCAN": 3.73, "PBEsol": 3.13, "LDA": 3.34, "HSE06": 4.52}, {"member": "confined to every second basal plane", "r²SCAN+rVV10": 3.94, "r²SCAN": 3.95, "PBEsol": 3.32, "LDA": 3.55, "HSE06": 4.73}, {"member": "filling whole columns along c", "r²SCAN+rVV10": 4.11, "r²SCAN": 4.11, "PBEsol": 3.45, "LDA": 3.69, "HSE06": 4.89}], "agreement": {"margin": 0.03, "all methods": {"on_each_member's_sign": {"agree": 7, "disagree": 0}, "on_each_pair's_order": {"agree": 15, "disagree": 0, "too_close_to_tell": 6}}, "r²SCAN against r²SCAN+rVV10": {"on_each_member's_sign": {"agree": 7, "disagree": 0}, "on_each_pair's_order": {"agree": 15, "disagree": 0, "too_close_to_tell": 6}, "mean_difference": 0.00857, "mean_absolute_difference_as_percent_of_the_mean_size": 0.2, "mean_absolute_difference_in_changes_between_members_as_percent_of_their_mean_size": 2.2}, "PBEsol against r²SCAN+rVV10": {"on_each_member's_sign": {"agree": 7, "disagree": 0}, "on_each_pair's_order": {"agree": 15, "disagree": 0, "too_close_to_tell": 6}, "mean_difference": -0.639, "mean_absolute_difference_as_percent_of_the_mean_size": 16.1, "mean_absolute_difference_in_changes_between_members_as_percent_of_their_mean_size": 20.1}, "LDA against r²SCAN+rVV10": {"on_each_member's_sign": {"agree": 7, "disagree": 0}, "on_each_pair's_order": {"agree": 15, "disagree": 0, "too_close_to_tell": 6}, "mean_difference": -0.404, "mean_absolute_difference_as_percent_of_the_mean_size": 10.2, "mean_absolute_difference_in_changes_between_members_as_percent_of_their_mean_size": 11.9}, "HSE06 against r²SCAN+rVV10": {"on_each_member's_sign": {"agree": 7, "disagree": 0}, "on_each_pair's_order": {"agree": 15, "disagree": 0, "too_close_to_tell": 6}, "mean_difference": 0.784, "mean_absolute_difference_as_percent_of_the_mean_size": 19.7, "mean_absolute_difference_in_changes_between_members_as_percent_of_their_mean_size": 6.0}}}, {"quantity": "the barrier to uniform reversal by the layered hexagonal structure, in meV per formula unit", "methods_and_checks": ["DFT, from structures that the learned potential PET-MAD proposed. Each semilocal functional has its own relaxations, and any other method is a single point on those of r²SCAN+rVV10. A barrier is its top over the starting state, so it leaves out the larger climb from any lower structure on the way. Barriers have no measured values. The nearest checks against measurements follow, for r²SCAN+rVV10. The steepest slope of a uniform reversal's energy against its polarisation, in stress-free cells, against alloy films' coercive fields: 4.0 times as large on 9 values (mark 50%). This missed our marks. In clamped AlScN it's 6 times. Films switch by nuclei and moving walls. That slope's relative changes, against those of coercive fields: the changes are 39% off; 12 of 14 go the right way. This met our marks."], "members": [{"member": "in quasi-random arrangement 1", "r²SCAN+rVV10": 266.4, "r²SCAN": 276.1, "PBEsol": 233.7, "LDA": 235.8, "HSE06": 265.7}, {"member": "in quasi-random arrangement 2", "r²SCAN+rVV10": 267.0, "r²SCAN": 276.8, "PBEsol": 234.2, "LDA": 236.2, "HSE06": 266.3}, {"member": "in quasi-random arrangement 3", "r²SCAN+rVV10": 267.4, "r²SCAN": 277.2, "PBEsol": 235.3, "LDA": 236.5, "HSE06": 266.7}, {"member": "in quasi-random arrangement 4", "r²SCAN+rVV10": 267.8, "r²SCAN": 277.6, "PBEsol": 234.9, "LDA": 237.0, "HSE06": 267.1}, {"member": "filling adjacent basal planes in turn", "r²SCAN+rVV10": 273.3, "r²SCAN": 282.8, "PBEsol": 239.9, "LDA": 241.7, "HSE06": 271.8}, {"member": "confined to every second basal plane", "r²SCAN+rVV10": 281.3, "r²SCAN": 291.0, "PBEsol": 247.5, "LDA": 249.0, "HSE06": 280.1}, {"member": "filling whole columns along c", "r²SCAN+rVV10": 289.5, "r²SCAN": 299.1, "PBEsol": 254.4, "LDA": 255.7, "HSE06": 288.1}], "agreement": {"margin": 2.0, "all methods": {"on_each_member's_sign": {"agree": 7, "disagree": 0}, "on_each_pair's_order": {"agree": 15, "disagree": 0, "too_close_to_tell": 6}}, "r²SCAN against r²SCAN+rVV10": {"on_each_member's_sign": {"agree": 7, "disagree": 0}, "on_each_pair's_order": {"agree": 15, "disagree": 0, "too_close_to_tell": 6}, "mean_difference": 9.7, "mean_absolute_difference_as_percent_of_the_mean_size": 3.5, "mean_absolute_difference_in_changes_between_members_as_percent_of_their_mean_size": 1.3}, "PBEsol against r²SCAN+rVV10": {"on_each_member's_sign": {"agree": 7, "disagree": 0}, "on_each_pair's_order": {"agree": 15, "disagree": 0, "too_close_to_tell": 6}, "mean_difference": -33.3, "mean_absolute_difference_as_percent_of_the_mean_size": 12.2, "mean_absolute_difference_in_changes_between_members_as_percent_of_their_mean_size": 11.4}, "LDA against r²SCAN+rVV10": {"on_each_member's_sign": {"agree": 7, "disagree": 0}, "on_each_pair's_order": {"agree": 15, "disagree": 0, "too_close_to_tell": 6}, "mean_difference": -31.5, "mean_absolute_difference_as_percent_of_the_mean_size": 11.5, "mean_absolute_difference_in_changes_between_members_as_percent_of_their_mean_size": 12.9}, "HSE06 against r²SCAN+rVV10": {"on_each_member's_sign": {"agree": 7, "disagree": 0}, "on_each_pair's_order": {"agree": 15, "disagree": 0, "too_close_to_tell": 6}, "mean_difference": -0.986, "mean_absolute_difference_as_percent_of_the_mean_size": 0.4, "mean_absolute_difference_in_changes_between_members_as_percent_of_their_mean_size": 4.1}}}, {"quantity": "the barrier on the lowest free path found, in meV per formula unit", "methods_and_checks": ["DFT, from structures that the learned potential PET-MAD proposed. Each semilocal functional has its own relaxations, and any other method is a single point on those of r²SCAN+rVV10. A barrier is its top over the starting state, so it leaves out the larger climb from any lower structure on the way. On a free path the rows of atoms needn't reverse in step, so its barrier depends on the cell's size. The main method is r²SCAN+rVV10. The other methods have only the saddle that is highest in the main one. Barriers have no measured values. The nearest checks against measurements follow, for r²SCAN+rVV10. The steepest slope of a uniform reversal's energy against its polarisation, in stress-free cells, against alloy films' coercive fields: 4.0 times as large on 9 values (mark 50%). This missed our marks. In clamped AlScN it's 6 times. Films switch by nuclei and moving walls. That slope's relative changes, against those of coercive fields: the changes are 39% off; 12 of 14 go the right way. This met our marks."], "members": [{"member": "in quasi-random arrangement 1", "r²SCAN+rVV10": 92.8, "r²SCAN": 88.7, "PBEsol": 90.8, "LDA": 94.7, "HSE06": 88.9}, {"member": "in quasi-random arrangement 2", "r²SCAN+rVV10": 90.1, "r²SCAN": 86.2, "PBEsol": 88.0, "LDA": 91.8, "HSE06": 86.7}, {"member": "in quasi-random arrangement 3", "r²SCAN+rVV10": 89.8, "r²SCAN": 85.7, "PBEsol": 88.3, "LDA": 92.1, "HSE06": 86.1}, {"member": "in quasi-random arrangement 4", "r²SCAN+rVV10": 90.5, "r²SCAN": 86.8, "PBEsol": 88.4, "LDA": 92.2, "HSE06": 87.2}, {"member": "filling adjacent basal planes in turn", "r²SCAN+rVV10": 96.7, "r²SCAN": 92.9, "PBEsol": 93.5, "LDA": 97.6, "HSE06": 93.0}, {"member": "confined to every second basal plane", "r²SCAN+rVV10": 95.1, "r²SCAN": 91.1, "PBEsol": 92.4, "LDA": 96.3, "HSE06": 91.4}, {"member": "filling whole columns along c", "r²SCAN+rVV10": 92.9, "r²SCAN": 88.9, "PBEsol": 90.6, "LDA": 94.4, "HSE06": 89.3}], "agreement": {"margin": 2.0, "all methods": {"on_each_member's_sign": {"agree": 7, "disagree": 0}, "on_each_pair's_order": {"agree": 13, "disagree": 0, "too_close_to_tell": 8}}, "r²SCAN against r²SCAN+rVV10": {"on_each_member's_sign": {"agree": 7, "disagree": 0}, "on_each_pair's_order": {"agree": 15, "disagree": 0, "too_close_to_tell": 6}, "mean_difference": -3.94, "mean_absolute_difference_as_percent_of_the_mean_size": 4.3, "mean_absolute_difference_in_changes_between_members_as_percent_of_their_mean_size": 5.7}, "PBEsol against r²SCAN+rVV10": {"on_each_member's_sign": {"agree": 7, "disagree": 0}, "on_each_pair's_order": {"agree": 14, "disagree": 0, "too_close_to_tell": 7}, "mean_difference": -2.27, "mean_absolute_difference_as_percent_of_the_mean_size": 2.5, "mean_absolute_difference_in_changes_between_members_as_percent_of_their_mean_size": 20.2}, "LDA against r²SCAN+rVV10": {"on_each_member's_sign": {"agree": 7, "disagree": 0}, "on_each_pair's_order": {"agree": 14, "disagree": 0, "too_close_to_tell": 7}, "mean_difference": 1.6, "mean_absolute_difference_as_percent_of_the_mean_size": 1.7, "mean_absolute_difference_in_changes_between_members_as_percent_of_their_mean_size": 17.5}, "HSE06 against r²SCAN+rVV10": {"on_each_member's_sign": {"agree": 7, "disagree": 0}, "on_each_pair's_order": {"agree": 15, "disagree": 0, "too_close_to_tell": 6}, "mean_difference": -3.61, "mean_absolute_difference_as_percent_of_the_mean_size": 3.9, "mean_absolute_difference_in_changes_between_members_as_percent_of_their_mean_size": 7.6}}}, {"quantity": "the polarisation that reverses by the layered hexagonal structure, in μC/cm²", "methods_and_checks": ["DFT, from structures that the learned potential PET-MAD proposed. Each semilocal functional has its own relaxations, and any other method is a single point on those of r²SCAN+rVV10. The nearest checks against measurements follow, for r²SCAN+rVV10. The polarisation, against the remanent one of AlScN, AlBN, AlYN, AlGdN, GaScN and ZnMgO films: 7% off on 15 values (mark 10%); the changes are 37% off; 6 of 6 go the right way. This met our marks."], "members": [{"member": "in quasi-random arrangement 1", "r²SCAN+rVV10": 132.5, "r²SCAN": 132.3, "PBEsol": 131.7, "LDA": 133.9}, {"member": "in quasi-random arrangement 2", "r²SCAN+rVV10": 132.7, "r²SCAN": 132.4, "PBEsol": 131.8, "LDA": 134.0}, {"member": "in quasi-random arrangement 3", "r²SCAN+rVV10": 132.7, "r²SCAN": 132.4, "PBEsol": 131.9, "LDA": 134.1}, {"member": "in quasi-random arrangement 4", "r²SCAN+rVV10": 132.7, "r²SCAN": 132.4, "PBEsol": 131.8, "LDA": 134.1}, {"member": "filling adjacent basal planes in turn", "r²SCAN+rVV10": 133.3, "r²SCAN": 133.0, "PBEsol": 132.3, "LDA": 134.6}, {"member": "confined to every second basal plane", "r²SCAN+rVV10": 132.8, "r²SCAN": 132.5, "PBEsol": 132.0, "LDA": 134.2}, {"member": "filling whole columns along c", "r²SCAN+rVV10": 132.6, "r²SCAN": 132.3, "PBEsol": 131.8, "LDA": 134.0}], "agreement": {"margin": 0.3, "all methods": {"on_each_member's_sign": {"agree": 7, "disagree": 0}, "on_each_pair's_order": {"agree": 5, "disagree": 0, "too_close_to_tell": 16}}, "r²SCAN against r²SCAN+rVV10": {"on_each_member's_sign": {"agree": 7, "disagree": 0}, "on_each_pair's_order": {"agree": 6, "disagree": 0, "too_close_to_tell": 15}, "mean_difference": -0.286, "mean_absolute_difference_as_percent_of_the_mean_size": 0.2, "mean_absolute_difference_in_changes_between_members_as_percent_of_their_mean_size": null}, "PBEsol against r²SCAN+rVV10": {"on_each_member's_sign": {"agree": 7, "disagree": 0}, "on_each_pair's_order": {"agree": 5, "disagree": 0, "too_close_to_tell": 16}, "mean_difference": -0.857, "mean_absolute_difference_as_percent_of_the_mean_size": 0.6, "mean_absolute_difference_in_changes_between_members_as_percent_of_their_mean_size": null}, "LDA against r²SCAN+rVV10": {"on_each_member's_sign": {"agree": 7, "disagree": 0}, "on_each_pair's_order": {"agree": 6, "disagree": 0, "too_close_to_tell": 15}, "mean_difference": 1.37, "mean_absolute_difference_as_percent_of_the_mean_size": 1.0, "mean_absolute_difference_in_changes_between_members_as_percent_of_their_mean_size": null}}}]}